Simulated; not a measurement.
{"formula": "C4H3BrO4", "space_group": "P-1", "property": "spin–orbit splittings at the band edges", "method": {"name": "r²SCAN with spin–orbit coupling", "program": "dft", "known_error": "In our tests on 11 semiconductors with no atom heavier than tellurium, r²SCAN's split-off energies were typically 5% under the measured ones (in Carrier and Wei, arXiv:cond-mat/0403409), while its gaps are usually too narrow, and its spin splittings have had only one test against measurement (Sakano et al., arXiv:1205.3005)."}, "notes": ["The bands, and so the gap, were made self-consistent with spin–orbit coupling, with no atom moved.", "The crystal has an inversion, which with time reversal keeps every level twofold, so no band's spins are split.", "Coordinates of k are in the reciprocal axes of the conventional cell.", "The remaining notes are on the crystal's structure and ground state.", "In a crystal of molecules, the gap in r²SCAN+rVV10 was typically 35 to 45% narrower than by G₀W₀ in our tests."], "values": {"r²SCAN_gap_without_the_coupling_eV": 2.99, "r²SCAN_gap_with_the_coupling_eV": 2.96, "valence_top_at": "near k = (0.08, 0.25, −0.17)", "conduction_bottom_at": "near k = (0.27, −0.35, 0.38)", "valence_spin_splitting_meV": 0, "valence_spin_splitting_coefficient_α_eV_Å": 0, "conduction_spin_splitting_meV": 0, "conduction_spin_splitting_coefficient_α_eV_Å": 0}, "structure": {"cell": {"a": 7.686, "b": 8.119, "c": 10.082, "alpha": 69.68, "beta": 69.28, "gamma": 77.23}, "sites": [["C", "2i", 0.0066, 0.1631, 0.1383], ["C", "2i", 0.1154, 0.808, 0.9572], ["C", "2i", 0.1527, 0.2557, 0.0897], ["C", "2i", 0.2808, 0.2474, 0.1708], ["C", "2i", 0.3524, 0.7423, 0.2433], ["C", "2i", 0.3488, 0.675, 0.5074], ["C", "2i", 0.42, 0.7472, 0.3607], ["C", "2i", 0.4337, 0.6989, 0.6119], ["H", "2i", 0.1663, 0.654, 0.1359], ["H", "2i", 0.1776, 0.3509, 0.9802], ["H", "2i", 0.3491, 0.8777, 0.0454], ["H", "2i", 0.3776, 0.1811, 0.3856], ["H", "2i", 0.4879, 0.3592, 0.1515], ["H", "2i", 0.4644, 0.175, 0.6769], ["O", "2i", 0.0896, 0.6639, 0.0685], ["O", "2i", 0.2261, 0.9115, 0.9314], ["O", "2i", 0.2677, 0.1541, 0.2988], ["O", "2i", 0.2563, 0.6316, 0.2561], ["O", "2i", 0.41, 0.3559, 0.0912], ["O", "2i", 0.3848, 0.6249, 0.7461], ["O", "2i", 0.4086, 0.8717, 0.1213], ["O", "2i", 0.4363, 0.1953, 0.4569], ["Br", "2i", 0.0639, 0.0106, 0.6793], ["Br", "2i", 0.143, 0.5456, 0.598]], "relaxed_in": "r²SCAN+rVV10", "starting_structure": "a measured one from the Crystallography Open Database"}, "ground_state": {"method": "r²SCAN+rVV10", "program": "dft", "energy_above_hull_meV_per_atom": 200, "magnetic_order": "none"}, "notes_on_the_results": {"notes": ["Without the coupling, neither edge is a threefold level that lies clear of the other bands, so no split-off energy is given.", "The remaining notes are on the crystal's structure and ground state.", "Its volume ends 7% smaller than in the measured structure from which it began. The calculation leaves out thermal and zero-point expansion."]}, "run_times": {"this_property": ["r²SCAN single point, 2 runs (48 atoms): 13 s (18 k-points) and 38 s (96 k-points) on 16 vCPUs (Intel Xeon).", "r²SCAN single point with band energies, 3 runs (48 atoms, 18 k-points): from 10 s (bands at 15 k-points) to 28 s (bands at 94 k-points) on 16 vCPUs (Intel Xeon), summing to 60 s.", "r²SCAN+SOC single point with band energies (48 atoms, 18 k-points, with a search for the band edges over many further k-points): 69 s on 16 vCPUs (Intel Xeon).", "Together these used 48 vCPU-minutes."]}}